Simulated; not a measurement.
{"formula": "Sc6Ti7Ni16", "space_group": "Fm-3m", "property": "optical response and colour of a metal", "method": {"name": "r²SCAN", "program": "dft", "known_error": "In our tests on 21 metals, its reflectance near 633 nm missed the measured one by 4 percentage points in the median, but by 19 to 28 in copper, TiN and AuAl₂, and in an earlier test by 38 in VN."}, "notes": ["The spectrum is that of independent particles, without local fields or spin–orbit coupling. The free electrons' damping isn't calculated, but taken as 0.1 eV. The transitions between bands are smeared by 0.1 eV, and their lifetimes, which would smooth peaks and dips, are left out.", "A reflectance is a flat surface's at normal incidence, and the colour is that of its mirror reflection in daylight. They and ε are means over polarisations. The film is free-standing and has that mean ε, and the sunlight is AM1.5G. The sphere is far smaller than the wavelength, and a value for a range is a mean over photon energy.", "The lowest plasmon is taken as the first energy at which ε₁ rises through zero with an ε₂ under 2, or under 5 if that zero is sharp. The strongest peak of energy loss can lie far higher. Over 8 eV ε₁ often grazes zero, so the plasmon can be many eV wide, and another zero could have counted. Its energy hasn't been tested against measurement."], "structure": {"cell": {"a": 11.796}, "sites": [["Sc", "24e", 0.297, 0, 0], ["Ti", "4a", 0, 0, 0], ["Ti", "24d", 0, 0.25, 0.25], ["Ni", "32f", 0.1198, 0.1198, 0.1198], ["Ni", "32f", 0.3259, 0.3259, 0.3259]], "relaxed_in": "r²SCAN", "starting_structure": "a guess, made by putting other elements into another crystal's structure, and relaxing or resizing it with learned potentials"}, "values": {"unscreened_plasma_energy_of_free_electrons_eV": 1.64, "lowest_plasmon_eV": 13.81, "interband_onset_eV": null, "reflectance_percent": {"450 nm": 50, "550 nm": 54, "633 nm": 57, "650 nm": 56}, "permittivity_at_633_nm": {"ε1": 3.7, "ε2": 28}, "interband_ε2": {"0.5 eV": 82, "0.75 eV": 70, "1 eV": 51, "1.25 eV": 32, "1.5 eV": 20, "2 eV": 28, "3 eV": 17, "5 eV": 7.7}, "colour_CIELAB": {"L*": 79, "a*": 2, "b*": 4, "C*": 5}, "sunlight_absorbed_by_an_opaque_piece_percent": 42, "daylight_through_a_10_nm_film_percent": 21, "absorption_of_a_small_sphere_in_water_um2_per_um3": {"400 to 700 nm": 13, "700 to 1350 nm": 5.0}, "mean_interband_ε2_from_800_to_2500_nm": 51}, "ground_state": {"method": "r²SCAN", "program": "dft", "energy_above_hull_meV_per_atom": 0, "magnetic_order": "none"}, "notes_on_the_results": {"notes": ["The mean ε₁ first rises through zero at 0.11 eV, but with an ε₂ of 160 that is too damped to count as a plasmon. The lowest zero that is sharp, or has little loss, is the plasmon at 13.81 eV.", "Up to 8 eV, the mean ε₂ of the transitions between bands has local peaks of 92 at 0.6 eV and 28 at 2.0 eV. It is already over 1 at 0.3 eV, the lowest energy that is looked at, so no onset is given. A clear window, in which it stays under 1 just above the plasmon, is looked for only where the plasmon lies under 5 eV.", "Between 0.5 and 5 eV, a small sphere of it in water absorbs with its most prominent peak at 1.48 eV, where its cross-section for each volume is 7.5 μm² per μm³ and ε is 1.7 + 20i. By 5 eV that cross-section has risen further, to 62. The sphere's plasmon needs ε₁ near −3.5 and a small ε₂."]}, "run_times": {"this_property": ["r²SCAN single point with independent-particle optics (29 atoms, 6×6×6 k-mesh, 491 bands, k·p interpolation between the k-points): 2.7 min on 16 vCPUs (Intel Xeon)."]}}